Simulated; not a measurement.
{"formula": "Y4Bi3Sb", "space_group": "P2/c", "property": "plasma frequency and Fermi velocity", "method": {"name": "r²SCAN+rVV10", "program": "The DFT code and BoltzTraP2 26.3.1", "known_error": "In our tests on 28 metals, its plasma frequencies missed the measured ones by 13% in the median and were mostly too high, most of all in the magnets Fe and FeSn, at 1.7 and 2.6 times the measured."}, "notes": ["The sums over the Fermi surface are at 300 K, without spin–orbit coupling. The plasma frequency is Drude's, unscreened. All electrons are taken to have one mean free path λ, which isn't calculated. Correlations that make electrons heavier are left out."], "caution": "Some of these results are doubtful; see the notes after them.", "structure": {"cell": {"a": 7.674, "b": 8.86, "c": 7.673, "beta": 109.48}, "sites": [["Y", "4g", 0.2513, 0.1272, 0.0022], ["Y", "4g", 0.2538, 0.3771, 0.4996], ["Bi", "2e", 0, 0.1251, 0.25], ["Bi", "2e", 0, 0.6248, 0.25], ["Bi", "2f", 0.5, 0.8748, 0.25], ["Sb", "2f", 0.5, 0.3752, 0.25]], "relaxed_in": "r²SCAN+rVV10", "starting_structure": "a calculated one from the Alexandria database"}, "values": {"plasma_frequency_eV": 2.07, "rms_fermi_velocity_1e5_m_per_s": 6.64, "resistivity_times_mean_free_path_1e-16_ohm_m2": 79.0, "lowest_plasma_frequency_eV": 2.01, "highest_plasma_frequency_eV": 2.17, "resistivity_times_mean_free_path_along_best_axis_1e-16_ohm_m2": 72.2, "resistivity_times_mean_free_path_along_worst_axis_1e-16_ohm_m2": 83.1}, "ground_state": {"method": "r²SCAN+rVV10", "program": "dft", "energy_above_hull_meV_per_atom": 1, "magnetic_order": "none"}, "notes_on_the_results": {"notes": ["The plasma frequency is 2.17 eV along [10−1], 2.02 along [101] and 2.01 along b, with a root mean square of 2.07. On their own k-mesh, these sums have 0.11 states per eV and atom at the Fermi level.", "The resistivity times λ is 72.2 × 10⁻¹⁶ Ω m² along [10−1], 82.9 along [101] and 83.1 along b, with a harmonic mean of 79.0.", "A check of the slopes at some points suggests that the interpolation makes the plasma frequency about 4% too low.", "The remaining notes are on the crystal's structure and ground state.", "Spin–orbit coupling takes the ground state's density of states at the Fermi level from 0.11 to 0.14 per eV per atom."]}, "run_times": {"this_property": ["r²SCAN+rVV10 single point with band energies, 28 runs (16 atoms, 5×5×5 k-mesh): from 26 s (bands at 52 k-points) to 5.1 min (bands at 1,314 k-points) on 16 vCPUs, summing to 53 min.", "BoltzTraP2, band interpolation and Boltzmann transport, 5 runs (16 atoms, 7 bands): from 4 s (52 irreducible k-points) to 32 s (2,408 irreducible k-points) on 4 vCPUs (AMD EPYC), summing to 51 s.", "BoltzTraP2, band interpolation and Boltzmann transport, 2 runs (16 atoms, 7 bands): 3.0 min (6,912 irreducible k-points) and 8.9 min (14,460 irreducible k-points) on 32 vCPUs (AMD EPYC).", "Together these used 20 vCPU-hours."]}}